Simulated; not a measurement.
{"formula": "C8H12MnN10O2", "space_group": "Cc", "property": "magnetic ordering temperature, exchange couplings and magnons", "method": {"name": "r²SCAN+rVV10 fit to collinear orders' energies, with a classical Monte Carlo", "program": "The DFT code and UppASD 6.0.2", "known_error": "On insulators in our tests, it came within a quarter of the measured ordering temperature for 8 of 17, and was mostly too high."}, "notes": ["These values belong to the calculated collinear order, which may well not be the real one, and another order would have others.", "The couplings are from the energies of collinear orders, with the relaxed crystal held. 13 runs were made, in cells of up to 132 atoms. The k-meshes have 8 to 20 points.", "The magnons are from linear spin-wave theory without anisotropy.", "The Curie–Weiss temperature is much rougher than an ordering temperature, and can have the wrong sign where couplings compete.", "A coupling's neighbours are the number of such pairs that an atom of its first site has, on average.", "With the same couplings, quantum spins S would have mean-field and Curie–Weiss temperatures (S + 1)/S times as large as these classical ones.", "For Cr, Mn, Fe and Ni, r²SCAN's couplings are about 1.2 to 2.2 times too strong (judging by Alaei et al., arXiv:2504.15764). Classical spins order too low, which partly hides that in the temperature.", "The remaining notes are on the crystal's structure and ground state.", "Without a U, the gap in r²SCAN+rVV10 of a compound with moments on an open d shell can be several times too narrow.", "r²SCAN+rVV10 can choose the wrong magnetic order, or give one to a crystal that really has none."], "caution": "The crystal's structure or ground state is in some doubt; see the notes after the results.", "values": {"neel_temperature_K": 5.5, "mean_field_temperature_K": 8.8, "curie_weiss_temperature_K": -8.8, "model_keeps_the_order": true, "magnon_bandwidth_meV": 0.91, "fastest_magnon_speed_km_per_s": 0.62, "slowest_magnon_speed_km_per_s": 0.31, "mean_spins_with_what_they_induce_μB": {"Mn": 5.0}, "chief_couplings": [{"pair": "Mn–Mn", "distance_Å": 6.37, "neighbours": 2, "spins": "opposed", "J_meV": -0.5}, {"pair": "Mn–Mn", "distance_Å": 6.41, "neighbours": 2, "spins": "opposed", "J_meV": -0.63}]}, "structure": {"cell": {"a": 9.279, "b": 18.164, "c": 8.326, "beta": 114.25}, "sites": [["Mn", "4a", 0.0005, 0.1328, -0.0015], ["C", "4a", 0.0081, 0.0165, 0.6979], ["C", "4a", 0.0159, 0.442, 0.8331], ["C", "4a", 0.1566, 0.445, 0.7819], ["C", "4a", 0.2856, 0.4909, 0.913], ["C", "4a", 0.2929, 0.2326, 0.2844], ["C", "4a", 0.3386, 0.1778, 0.7339], ["C", "4a", 0.3508, 0.2274, 0.5959], ["C", "4a", 0.4854, 0.1809, 0.907], ["O", "4a", 0.2927, 0.4416, 0.3954], ["O", "4a", 0.3971, 0.2919, 0.6287], ["N", "4a", 0.0619, 0.0521, 0.2105], ["N", "4a", 0.0894, 0.0549, 0.8453], ["N", "4a", 0.1823, 0.0551, 0.3712], ["N", "4a", 0.1993, 0.0074, 0.951], ["N", "4a", 0.2079, 0.2069, 0.1216], ["N", "4a", 0.2255, 0.2573, 0.0126], ["N", "4a", 0.304, 0.1967, 0.4339], ["N", "4a", 0.3169, 0.3093, 0.1052], ["N", "4a", 0.3625, 0.2959, 0.2783], ["N", "4a", 0.3881, 0.4532, 0.0541], ["H", "4a", 0.0112, 0.2624, 0.4527], ["H", "4a", 0.0882, 0.3426, 0.3934], ["H", "4a", 0.0489, 0.4152, 0.9609], ["H", "4a", 0.1212, 0.4707, 0.6529], ["H", "4a", 0.2001, 0.3895, 0.7762], ["H", "4a", 0.2368, 0.1974, 0.7566], ["H", "4a", 0.2639, 0.1424, 0.4184], ["H", "4a", 0.3127, 0.1215, 0.6842], ["H", "4a", 0.3659, 0.3974, 0.0622], ["H", "4a", 0.4186, 0.0884, 0.2344], ["H", "4a", 0.4644, 0.1495, 1.0069], ["H", "4a", 0.4721, 0.0028, 0.3394]], "relaxed_in": "r²SCAN+rVV10", "starting_structure": "a measured one from the Crystallography Open Database"}, "ground_state": {"method": "r²SCAN+rVV10", "program": "dft", "energy_above_hull_meV_per_atom": 203, "magnetic_order": "antiferromagnetic"}, "notes_on_the_results": {"notes": ["They are fitted to E = −Σ J e·e over pairs of unit vectors, so a positive J favours parallel spins. There are 5 couplings, out to 9.3 Å, which take in those of longer bonds. Of the couplings, 3 are too small to tell from none, and taken as none. The fit misses the energies by 0.00 meV per spin, where those energies span 2.3 meV per spin.", "All of one atom's couplings add up to: Mn +2.27 meV. In such a sum each counts as positive where it favours this order. In the model, parallel spins lie 2.3 meV per spin above this order, with the structure held.", "In the model this order is stable against every small turn, so no spiral, canting or other order lies lower.", "The remaining notes are on the crystal's structure and ground state.", "Its volume ends 7% smaller than in the measured structure from which it began."]}, "run_times": {"this_property": ["r²SCAN+rVV10 single point, 13 runs (spin-polarised): from 24 s (66 atoms, 20 k-points) to 64 s (132 atoms, 12 k-points) on 16 vCPUs (AMD EPYC), summing to 9.8 min.", "UppASD, classical Heisenberg Monte Carlo temperature scan with the model's ground state and spin waves (2 spins and 4 couplings per cell, supercells of some thousands of spins): 16 s on 16 vCPUs (AMD EPYC).", "Together these used 2.7 vCPU-hours."]}}